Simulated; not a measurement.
{"formula": "Sb2O3", "space_group": "Fd-3m", "property": "relaxed structure and ground state", "method": {"name": "vdW-DF-cx", "program": "VASP 6.6.1", "in_general": "The crystal is relaxed with density functional theory in VASP, a plane-wave PAW code, using vdW-DF-cx, a nonlocal van der Waals functional, with spin. DFT starts from a learned potential's guess (PET-MAD or PET-OMat) where that lies near the starting structure, and from the starting structure too where the guess goes far. A few collinear magnetic orders are tried wherever a moment survives, and the relaxation keeps the starting symmetry unless such an order lowers it. All this is at 0 K, for perfectly ordered crystals, without zero-point energy, spin–orbit coupling or a Hubbard U. VASP gives the energies, forces and stresses, and our own optimiser moves the atoms and the cell, with the stress corrected for the finite cutoff."}, "values": {"volume_Å3_per_atom": 16.89, "density_g_per_cm3": 5.73, "formation_energy_eV_per_atom": -1.339, "band_gap_eV": 2.99, "least_direct_gap_eV": 3.26, "magnetic_order": "none"}, "structure": {"origin_choice": 2, "cell": {"a": 11.055}, "sites": [["Sb", "32e", 0.2424, 0.2424, 0.2424], ["O", "48f", 0.3162, 0.125, 0.125]], "relaxed_in": "vdW-DF-cx", "starting_structure": "a measured one from the Crystallography Open Database", "before_relaxation": {"space_group": "Fd-3m", "origin_choice": 2, "cell": {"a": 11.152}, "sites": [["Sb", "32e", 0.2397, 0.2397, 0.2397], ["O", "48f", 0.3113, 0.125, 0.125]]}}, "measured": ["Measured at an unlisted temperature: a = 11.152 Å (Svensson, Acta Crystallographica B, 1975; COD 9007609). The relaxed volume is 2.6% smaller. In the measured cell, the relaxed fractional coordinates put every atom within 0.06 Å of its measured place."], "notes_on_the_results": {"notes": ["Relaxed Sb₂O₃: space group Fd-3m, 20 atoms in the primitive cell, 16.89 Å³ per atom, 5.73 g/cm³", "Neighbours: Sb has 6 O (3 at 2.01 and 3 at 2.84 Å) [SbO₃ trigonal pyramid]. O has 4 Sb (2 at 2.01 and 2 at 2.84 Å, the nearest two 132° apart). The shortest Sb–Sb distance is 3.67 Å.", "The strongest bonds, judged by their lengths, form separate Sb₄O₆ groups, and the shortest contact between those is Sb–O at 2.84 Å.", "Formation energy: −1.339 eV per atom, from rhombohedral Sb (space group R-3m) and O₂ molecules.", "Magnetism: no moments survive from a start with parallel spins.", "Band gap (vdW-DF-cx): 2.99 eV, indirect, from a point near k = (0.63, 0.63, 0) to Γ. The least direct gap is 3.26 eV, at a point near k = (0.11, 0, 0). Here k is in the reciprocal axes of the conventional cell."]}, "run_times": {"this_calculation": ["VASP, vdW-DF-cx single point (20 atoms, 16 k-points, spin-polarised, light settings): 73 s on 32 vCPUs (Intel Xeon).", "The learned potential PET-OMat, finite-difference Hessian to precondition DFT's relaxation, 2 runs (20 atoms): 8 to 10 s each on 4 vCPUs (Intel Xeon).", "VASP, vdW-DF-cx relaxation, 2 runs (20 atoms): 3.2 min (16 k-points, 5 steps) and 3.8 min (4×4×4 k-mesh, 3 steps) on 32 vCPUs.", "VASP, vdW-DF-cx single point with band energies (20 atoms, 3×3×3 k-mesh, bands at 33 k-points): 3.5 min on 32 vCPUs (AMD EPYC).", "Together these used 6.3 vCPU-hours."]}}